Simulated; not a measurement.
{"series": "A molecule breaks one of a surface atom's bonds (the etchant: HCl; the proton's relay: none; the surface: α-cristobalite SiO₂(101) with 4.9 single silanols per nm²; the site: 1; the atom's end groups: F; the atom's bonds to the solid: 3; the kind of bond: one to the solid)", "what_changes": "the atom's replaced neighbours, and where an atom has unlike bonds the one that breaks", "about": "These values are gathered from the members' own records, and the series may have further members that aren't given here. A pair of members is compared in the methods that have both. The methods disagree on it if two put it in opposite orders, each by more than any stated margin, and it's otherwise too close to tell if one is within that margin. Signs are counted likewise. A percentage is null where the mean size is within the margin. Agreement between methods doesn't show that they're right.", "quantities": [{"quantity": "the barrier from the lowest earlier minimum on the surface to the saddle, in eV", "methods_and_checks": ["Plane-wave PAW DFT on slabs in VASP 6.6.1, with no zero-point terms. A learned potential proposed the structures, r²SCAN+rVV10 converged them, and any other method is a single point on those. Where 17 saddles from the same search were set against experiments, mostly for small molecules on silicon and metals, r²SCAN+rVV10's energy from the gas was off by 0.38 eV on average (70% of their mean size), and too low in 16. Against seven measured activation energies of eliminations from silanes, halodisilanes and germanes in the gas, r²SCAN+rVV10 with zero-point terms was off by 0.18 eV on average (8%), and missed our mark on the changes between like reactions (0.28 eV off, or about 100% of their mean size). On those molecules ωB97M-V (7%) and CCSD(T) (5%) met our marks. The highest step of one atom's removal didn't predict the measured activation energies of eight whole etches of Si and SiO₂, and missed our mark. Three of those, all by halogens or their atoms, had a stage for which no path to a stable product was found, and the other five were off by 0.8 eV on average (about 80%). These checks, and any counts of repeated searches, are from calculations in our DFT code, another code. The quickest 26 of 28 steps that were searched afresh in both codes had the same sort of outcome, though in one a search found only a part of the path. Their r²SCAN+rVV10 barriers and other energies differed by a mean 0.018 eV (under 2%), and by at most 0.05 eV but for two reaction energies (0.13 and 0.28 eV), whose searches probably found different products. The other 2 weren't compared. RPBE has no dispersion term, so can put a state that dispersion binds, as it does a large adsorbed molecule, far too high. The methods' agreement is therefore also counted without it. A value “on a cluster” is a hybrid's on the slab, corrected to the named method on a cluster that is cut from it, and so isn't independent of that hybrid's."], "members": [{"member": "1 CH₂, bond to *O (a back bond)", "r²SCAN+rVV10": 1.62, "HSE06-D3(BJ)": 1.63, "rev-vdW-DF2": 1.53, "RPBE": 1.66}, {"member": "1 NH, bond to *O (a back bond)", "r²SCAN+rVV10": 1.65, "HSE06-D3(BJ)": 1.67, "rev-vdW-DF2": 1.58, "RPBE": 1.7}, {"member": "1 S, bond to *S (a back bond)", "r²SCAN+rVV10": 1.43, "HSE06-D3(BJ)": 1.48, "rev-vdW-DF2": 1.37, "RPBE": 1.48}, {"member": "2 CH₂, bond to *O (a back bond)", "note": "Only a later part of the step has a saddle."}, {"member": "2 NH, bond to *O (a back bond)", "r²SCAN+rVV10": 1.98, "CCSD(T) on a cluster": 2.18, "HSE06-D3(BJ)": 1.99, "rev-vdW-DF2": 1.94, "RPBE": 2.19, "ωB97M-V on a cluster": 2.02}], "agreement": {"margin": 0.03, "all methods but RPBE and CCSD(T) on a cluster and ωB97M-V on a cluster": {"on_each_member's_sign": {"agree": 4, "disagree": 0}, "on_each_pair's_order": {"agree": 5, "disagree": 0, "too_close_to_tell": 1}}, "all methods": {"on_each_member's_sign": {"agree": 4, "disagree": 0}, "on_each_pair's_order": {"agree": 5, "disagree": 0, "too_close_to_tell": 1}}, "HSE06-D3(BJ) against r²SCAN+rVV10": {"on_each_member's_sign": {"agree": 4, "disagree": 0}, "on_each_pair's_order": {"agree": 5, "disagree": 0, "too_close_to_tell": 1}, "mean_difference": 0.0225, "mean_absolute_difference_as_percent_of_the_mean_size": 1.3, "mean_absolute_difference_in_changes_between_members_as_percent_of_their_mean_size": 7.7}, "rev-vdW-DF2 against r²SCAN+rVV10": {"on_each_member's_sign": {"agree": 4, "disagree": 0}, "on_each_pair's_order": {"agree": 5, "disagree": 0, "too_close_to_tell": 1}, "mean_difference": -0.065, "mean_absolute_difference_as_percent_of_the_mean_size": 3.9, "mean_absolute_difference_in_changes_between_members_as_percent_of_their_mean_size": 9.5}, "RPBE against r²SCAN+rVV10": {"on_each_member's_sign": {"agree": 4, "disagree": 0}, "on_each_pair's_order": {"agree": 5, "disagree": 0, "too_close_to_tell": 1}, "mean_difference": 0.0875, "mean_absolute_difference_as_percent_of_the_mean_size": 5.2, "mean_absolute_difference_in_changes_between_members_as_percent_of_their_mean_size": 30.4}}}, {"quantity": "the largest rise on the whole way from the reactants to the products, any desorption included, in eV", "methods_and_checks": ["Plane-wave PAW DFT on slabs in VASP 6.6.1, with no zero-point terms. A learned potential proposed the structures, r²SCAN+rVV10 converged them, and any other method is a single point on those. Where 17 saddles from the same search were set against experiments, mostly for small molecules on silicon and metals, r²SCAN+rVV10's energy from the gas was off by 0.38 eV on average (70% of their mean size), and too low in 16. Against seven measured activation energies of eliminations from silanes, halodisilanes and germanes in the gas, r²SCAN+rVV10 with zero-point terms was off by 0.18 eV on average (8%), and missed our mark on the changes between like reactions (0.28 eV off, or about 100% of their mean size). On those molecules ωB97M-V (7%) and CCSD(T) (5%) met our marks. The highest step of one atom's removal didn't predict the measured activation energies of eight whole etches of Si and SiO₂, and missed our mark. Three of those, all by halogens or their atoms, had a stage for which no path to a stable product was found, and the other five were off by 0.8 eV on average (about 80%). These checks, and any counts of repeated searches, are from calculations in our DFT code, another code. The quickest 26 of 28 steps that were searched afresh in both codes had the same sort of outcome, though in one a search found only a part of the path. Their r²SCAN+rVV10 barriers and other energies differed by a mean 0.018 eV (under 2%), and by at most 0.05 eV but for two reaction energies (0.13 and 0.28 eV), whose searches probably found different products. The other 2 weren't compared. RPBE has no dispersion term, so can put a state that dispersion binds, as it does a large adsorbed molecule, far too high. The methods' agreement is therefore also counted without it. A value “on a cluster” is a hybrid's on the slab, corrected to the named method on a cluster that is cut from it, and so isn't independent of that hybrid's."], "members": [{"member": "1 CH₂, bond to *O (a back bond)", "r²SCAN+rVV10": 1.62, "HSE06-D3(BJ)": 1.63, "rev-vdW-DF2": 1.53, "RPBE": 1.66}, {"member": "1 NH, bond to *O (a back bond)", "r²SCAN+rVV10": 1.65, "HSE06-D3(BJ)": 1.67, "rev-vdW-DF2": 1.58, "RPBE": 1.7}, {"member": "1 S, bond to *S (a back bond)", "r²SCAN+rVV10": 1.43, "HSE06-D3(BJ)": 1.48, "rev-vdW-DF2": 1.37, "RPBE": 1.6}, {"member": "2 CH₂, bond to *O (a back bond)", "note": "Only a later part of the step has a saddle."}, {"member": "2 NH, bond to *O (a back bond)", "r²SCAN+rVV10": 1.98, "CCSD(T) on a cluster": 2.18, "HSE06-D3(BJ)": 1.99, "rev-vdW-DF2": 1.94, "RPBE": 2.19, "ωB97M-V on a cluster": 2.02}], "agreement": {"margin": 0.03, "all methods but RPBE and CCSD(T) on a cluster and ωB97M-V on a cluster": {"on_each_member's_sign": {"agree": 4, "disagree": 0}, "on_each_pair's_order": {"agree": 5, "disagree": 0, "too_close_to_tell": 1}}, "all methods": {"on_each_member's_sign": {"agree": 4, "disagree": 0}, "on_each_pair's_order": {"agree": 5, "disagree": 0, "too_close_to_tell": 1}}, "HSE06-D3(BJ) against r²SCAN+rVV10": {"on_each_member's_sign": {"agree": 4, "disagree": 0}, "on_each_pair's_order": {"agree": 5, "disagree": 0, "too_close_to_tell": 1}, "mean_difference": 0.0225, "mean_absolute_difference_as_percent_of_the_mean_size": 1.3, "mean_absolute_difference_in_changes_between_members_as_percent_of_their_mean_size": 7.7}, "rev-vdW-DF2 against r²SCAN+rVV10": {"on_each_member's_sign": {"agree": 4, "disagree": 0}, "on_each_pair's_order": {"agree": 5, "disagree": 0, "too_close_to_tell": 1}, "mean_difference": -0.065, "mean_absolute_difference_as_percent_of_the_mean_size": 3.9, "mean_absolute_difference_in_changes_between_members_as_percent_of_their_mean_size": 9.5}, "RPBE against r²SCAN+rVV10": {"on_each_member's_sign": {"agree": 4, "disagree": 0}, "on_each_pair's_order": {"agree": 5, "disagree": 0, "too_close_to_tell": 1}, "mean_difference": 0.117, "mean_absolute_difference_as_percent_of_the_mean_size": 7.0, "mean_absolute_difference_in_changes_between_members_as_percent_of_their_mean_size": 37.5}}}, {"quantity": "the saddle's energy from the gas, in eV", "methods_and_checks": ["Plane-wave PAW DFT on slabs in VASP 6.6.1, with no zero-point terms. A learned potential proposed the structures, r²SCAN+rVV10 converged them, and any other method is a single point on those. Where 17 saddles from the same search were set against experiments, mostly for small molecules on silicon and metals, r²SCAN+rVV10's energy from the gas was off by 0.38 eV on average (70% of their mean size), and too low in 16. Against seven measured activation energies of eliminations from silanes, halodisilanes and germanes in the gas, r²SCAN+rVV10 with zero-point terms was off by 0.18 eV on average (8%), and missed our mark on the changes between like reactions (0.28 eV off, or about 100% of their mean size). On those molecules ωB97M-V (7%) and CCSD(T) (5%) met our marks. The highest step of one atom's removal didn't predict the measured activation energies of eight whole etches of Si and SiO₂, and missed our mark. Three of those, all by halogens or their atoms, had a stage for which no path to a stable product was found, and the other five were off by 0.8 eV on average (about 80%). These checks, and any counts of repeated searches, are from calculations in our DFT code, another code. The quickest 26 of 28 steps that were searched afresh in both codes had the same sort of outcome, though in one a search found only a part of the path. Their r²SCAN+rVV10 barriers and other energies differed by a mean 0.018 eV (under 2%), and by at most 0.05 eV but for two reaction energies (0.13 and 0.28 eV), whose searches probably found different products. The other 2 weren't compared. RPBE has no dispersion term, so can put a state that dispersion binds, as it does a large adsorbed molecule, far too high. The methods' agreement is therefore also counted without it. A value “on a cluster” is a hybrid's on the slab, corrected to the named method on a cluster that is cut from it, and so isn't independent of that hybrid's."], "members": [{"member": "1 CH₂, bond to *O (a back bond)", "r²SCAN+rVV10": 1.13, "CCSD(T) on a cluster": 1.33, "HSE06-D3(BJ)": 1.15, "rev-vdW-DF2": 1.07, "RPBE": 1.51, "ωB97M-V on a cluster": 1.18}, {"member": "1 NH, bond to *O (a back bond)", "r²SCAN+rVV10": 1.14, "CCSD(T) on a cluster": 1.35, "HSE06-D3(BJ)": 1.17, "rev-vdW-DF2": 1.1, "RPBE": 1.53, "ωB97M-V on a cluster": 1.2}, {"member": "1 S, bond to *S (a back bond)", "r²SCAN+rVV10": 0.94, "CCSD(T) on a cluster": 1.21, "HSE06-D3(BJ)": 1.0, "rev-vdW-DF2": 0.91, "RPBE": 1.34, "ωB97M-V on a cluster": 1.1}, {"member": "2 CH₂, bond to *O (a back bond)", "note": "Only a later part of the step has a saddle."}, {"member": "2 NH, bond to *O (a back bond)", "r²SCAN+rVV10": 1.48, "CCSD(T) on a cluster": 1.7, "HSE06-D3(BJ)": 1.5, "rev-vdW-DF2": 1.46, "RPBE": 2.02, "ωB97M-V on a cluster": 1.54}], "agreement": {"margin": 0.03, "all methods but CCSD(T) on a cluster and RPBE and ωB97M-V on a cluster": {"on_each_member's_sign": {"agree": 4, "disagree": 0}, "on_each_pair's_order": {"agree": 5, "disagree": 0, "too_close_to_tell": 1}}, "all methods": {"on_each_member's_sign": {"agree": 4, "disagree": 0}, "on_each_pair's_order": {"agree": 5, "disagree": 0, "too_close_to_tell": 1}}, "HSE06-D3(BJ) against r²SCAN+rVV10": {"on_each_member's_sign": {"agree": 4, "disagree": 0}, "on_each_pair's_order": {"agree": 5, "disagree": 0, "too_close_to_tell": 1}, "mean_difference": 0.0325, "mean_absolute_difference_as_percent_of_the_mean_size": 2.8, "mean_absolute_difference_in_changes_between_members_as_percent_of_their_mean_size": 8.0}, "rev-vdW-DF2 against r²SCAN+rVV10": {"on_each_member's_sign": {"agree": 4, "disagree": 0}, "on_each_pair's_order": {"agree": 5, "disagree": 0, "too_close_to_tell": 1}, "mean_difference": -0.0375, "mean_absolute_difference_as_percent_of_the_mean_size": 3.2, "mean_absolute_difference_in_changes_between_members_as_percent_of_their_mean_size": 8.0}, "CCSD(T) on a cluster against r²SCAN+rVV10": {"on_each_member's_sign": {"agree": 4, "disagree": 0}, "on_each_pair's_order": {"agree": 5, "disagree": 0, "too_close_to_tell": 1}, "mean_difference": 0.225, "mean_absolute_difference_as_percent_of_the_mean_size": 19.2, "mean_absolute_difference_in_changes_between_members_as_percent_of_their_mean_size": 13.5}, "RPBE against r²SCAN+rVV10": {"on_each_member's_sign": {"agree": 4, "disagree": 0}, "on_each_pair's_order": {"agree": 5, "disagree": 0, "too_close_to_tell": 1}, "mean_difference": 0.428, "mean_absolute_difference_as_percent_of_the_mean_size": 36.5, "mean_absolute_difference_in_changes_between_members_as_percent_of_their_mean_size": 30.1}, "ωB97M-V on a cluster against r²SCAN+rVV10": {"on_each_member's_sign": {"agree": 4, "disagree": 0}, "on_each_pair's_order": {"agree": 5, "disagree": 0, "too_close_to_tell": 1}, "mean_difference": 0.0825, "mean_absolute_difference_as_percent_of_the_mean_size": 7.0, "mean_absolute_difference_in_changes_between_members_as_percent_of_their_mean_size": 20.2}}}, {"quantity": "the adsorption energy, in eV", "methods_and_checks": ["Plane-wave PAW DFT on slabs in VASP 6.6.1, with no zero-point terms. A learned potential proposed the structures, r²SCAN+rVV10 converged them, and any other method is a single point on those. Where 17 saddles from the same search were set against experiments, mostly for small molecules on silicon and metals, r²SCAN+rVV10's energy from the gas was off by 0.38 eV on average (70% of their mean size), and too low in 16. Against seven measured activation energies of eliminations from silanes, halodisilanes and germanes in the gas, r²SCAN+rVV10 with zero-point terms was off by 0.18 eV on average (8%), and missed our mark on the changes between like reactions (0.28 eV off, or about 100% of their mean size). On those molecules ωB97M-V (7%) and CCSD(T) (5%) met our marks. The highest step of one atom's removal didn't predict the measured activation energies of eight whole etches of Si and SiO₂, and missed our mark. Three of those, all by halogens or their atoms, had a stage for which no path to a stable product was found, and the other five were off by 0.8 eV on average (about 80%). These checks, and any counts of repeated searches, are from calculations in our DFT code, another code. The quickest 26 of 28 steps that were searched afresh in both codes had the same sort of outcome, though in one a search found only a part of the path. Their r²SCAN+rVV10 barriers and other energies differed by a mean 0.018 eV (under 2%), and by at most 0.05 eV but for two reaction energies (0.13 and 0.28 eV), whose searches probably found different products. The other 2 weren't compared. RPBE has no dispersion term, so can put a state that dispersion binds, as it does a large adsorbed molecule, far too high. The methods' agreement is therefore also counted without it. A value “on a cluster” is a hybrid's on the slab, corrected to the named method on a cluster that is cut from it, and so isn't independent of that hybrid's."], "members": [{"member": "1 CH₂, bond to *O (a back bond)", "r²SCAN+rVV10": -0.49, "HSE06-D3(BJ)": -0.48, "rev-vdW-DF2": -0.46, "RPBE": -0.15}, {"member": "1 NH, bond to *O (a back bond)", "r²SCAN+rVV10": -0.51, "HSE06-D3(BJ)": -0.5, "rev-vdW-DF2": -0.48, "RPBE": -0.17}, {"member": "1 S, bond to *S (a back bond)", "r²SCAN+rVV10": -0.49, "HSE06-D3(BJ)": -0.48, "rev-vdW-DF2": -0.45, "RPBE": -0.14}, {"member": "2 CH₂, bond to *O (a back bond)", "note": "Its own record lists a doubt. Its path starts with one bond already parted, for which no saddle was located.", "r²SCAN+rVV10": -0.52, "CCSD(T) on a cluster": -0.49, "HSE06-D3(BJ)": -0.51, "rev-vdW-DF2": -0.49, "RPBE": -0.16, "ωB97M-V on a cluster": -0.5}, {"member": "2 NH, bond to *O (a back bond)", "r²SCAN+rVV10": -0.5, "CCSD(T) on a cluster": -0.48, "HSE06-D3(BJ)": -0.5, "rev-vdW-DF2": -0.48, "RPBE": -0.17, "ωB97M-V on a cluster": -0.48}], "agreement": {"margin": 0.03, "all methods but RPBE and CCSD(T) on a cluster and ωB97M-V on a cluster": {"on_each_member's_sign": {"agree": 5, "disagree": 0}, "on_each_pair's_order": {"agree": 0, "disagree": 0, "too_close_to_tell": 10}}, "all methods": {"on_each_member's_sign": {"agree": 5, "disagree": 0}, "on_each_pair's_order": {"agree": 0, "disagree": 0, "too_close_to_tell": 10}}, "HSE06-D3(BJ) against r²SCAN+rVV10": {"on_each_member's_sign": {"agree": 5, "disagree": 0}, "on_each_pair's_order": {"agree": 0, "disagree": 0, "too_close_to_tell": 10}, "mean_difference": 0.008, "mean_absolute_difference_as_percent_of_the_mean_size": 1.6, "mean_absolute_difference_in_changes_between_members_as_percent_of_their_mean_size": null}, "rev-vdW-DF2 against r²SCAN+rVV10": {"on_each_member's_sign": {"agree": 5, "disagree": 0}, "on_each_pair's_order": {"agree": 0, "disagree": 0, "too_close_to_tell": 10}, "mean_difference": 0.03, "mean_absolute_difference_as_percent_of_the_mean_size": 6.0, "mean_absolute_difference_in_changes_between_members_as_percent_of_their_mean_size": null}, "RPBE against r²SCAN+rVV10": {"on_each_member's_sign": {"agree": 5, "disagree": 0}, "on_each_pair's_order": {"agree": 0, "disagree": 0, "too_close_to_tell": 10}, "mean_difference": 0.344, "mean_absolute_difference_as_percent_of_the_mean_size": 68.5, "mean_absolute_difference_in_changes_between_members_as_percent_of_their_mean_size": null}, "CCSD(T) on a cluster against r²SCAN+rVV10": {"on_each_member's_sign": {"agree": 2, "disagree": 0}, "on_each_pair's_order": {"agree": 0, "disagree": 0, "too_close_to_tell": 1}, "mean_difference": 0.025, "mean_absolute_difference_as_percent_of_the_mean_size": 4.9, "mean_absolute_difference_in_changes_between_members_as_percent_of_their_mean_size": null}, "ωB97M-V on a cluster against r²SCAN+rVV10": {"on_each_member's_sign": {"agree": 2, "disagree": 0}, "on_each_pair's_order": {"agree": 0, "disagree": 0, "too_close_to_tell": 1}, "mean_difference": 0.02, "mean_absolute_difference_as_percent_of_the_mean_size": 3.9, "mean_absolute_difference_in_changes_between_members_as_percent_of_their_mean_size": null}}}, {"quantity": "the reaction energy, in eV"}]}